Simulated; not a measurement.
{"formula": "La4FeGa3O12", "space_group": "P-1", "property": "altermagnetism and spin splitting", "method": {"name": "r²SCAN+U (U = 2.5 eV on Fe)", "program": "dft", "known_error": "Its classing of a given order agreed with a second analysis for all 137 antiferromagnets in our tests, so it is as sure as the calculated order and structure."}, "notes": ["In the calculated order, spins are opposed in all of the Fe–Fe pairs at 5.53 Å and in none at 7.82 Å. The real crystal's pattern can be another.", "The remaining notes are on the crystal's structure and ground state.", "In our tests on oxides, the gap in r²SCAN with a U missed measured ones by 0.5 eV on average, and was about as often too wide as too narrow.", "r²SCAN+U can choose the wrong magnetic order, or give one to a crystal that really has none."], "structure": {"cell": {"a": 5.534, "b": 5.525, "c": 7.81, "alpha": 90.03, "beta": 89.97, "gamma": 89.99}, "sites": [["La", "2i", 0.0063, 0.476, 0.2511], ["La", "2i", 0.4947, 0.9754, 0.2509], ["Fe", "1a", 0, 0, 0], ["Ga", "1b", 0, 0, 0.5], ["Ga", "1e", 0.5, 0.5, 0], ["Ga", "1h", 0.5, 0.5, 0.5], ["O", "2i", 0.0706, 0.9893, 0.747], ["O", "2i", 0.223, 0.7174, 0.038], ["O", "2i", 0.2258, 0.7247, 0.4613], ["O", "2i", 0.2749, 0.225, 0.4615], ["O", "2i", 0.2826, 0.2217, 0.0378], ["O", "2i", 0.4276, 0.4893, 0.749]], "relaxed_in": "r²SCAN+U (U = 2.5 eV on Fe)", "starting_structure": "a calculated one from the Materials Project"}, "values": {"is_altermagnet": false, "largest_spin_moment_within_a_sphere_μB": 3.98}, "ground_state": {"method": "r²SCAN+U", "program": "dft", "energy_above_hull_meV_per_atom": 6, "magnetic_order": "antiferromagnetic"}, "notes_on_the_results": {"notes": ["It isn't an altermagnet, since a translation takes one spin's atoms to the other's, which makes the two spins' bands the same at every k-point. None of the orders that were searched is one."]}}